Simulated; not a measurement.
{"formula": "Ti6Al2N", "space_group": "I4/mmm", "property": "plasma frequency and Fermi velocity", "method": {"name": "r²SCAN", "program": "The DFT code and BoltzTraP2 26.3.1", "known_error": "In our tests on 28 metals, its plasma frequencies missed the measured ones by 13% in the median and were mostly too high, most of all in the magnets Fe and FeSn, at 1.7 and 2.6 times the measured."}, "notes": ["BoltzTraP2 interpolated the bands from 936 irreducible k-points. The sums over the Fermi surface are at 300 K, without spin–orbit coupling. The plasma frequency is Drude's, unscreened. All electrons are taken to have one mean free path λ, which isn't calculated. Correlations that make electrons heavier are left out.", "These are the figures of the magnetic order that is given, and can change much with that order."], "caution": "The crystal's structure or ground state is in some doubt; see the notes after the results.", "values": {"plasma_frequency_eV": 1.92, "rms_fermi_velocity_1e5_m_per_s": 1.56, "resistivity_times_mean_free_path_1e-16_ohm_m2": 22.7, "lowest_plasma_frequency_eV": 1.73, "highest_plasma_frequency_eV": 2.01, "resistivity_times_mean_free_path_along_best_axis_1e-16_ohm_m2": 20.9, "resistivity_times_mean_free_path_along_worst_axis_1e-16_ohm_m2": 27.5, "spin_polarisation_of_current_percent": -41}, "structure": {"cell": {"a": 5.845, "c": 7.949}, "sites": [["Ti", "4e", 0, 0, 0.2642], ["Ti", "8h", 0.2516, 0.2516, 0], ["Al", "4d", 0, 0.5, 0.25], ["N", "2a", 0, 0, 0]], "relaxed_in": "r²SCAN", "starting_structure": "a calculated one from the Alexandria database"}, "ground_state": {"method": "r²SCAN", "program": "dft", "energy_above_hull_meV_per_atom": 45, "magnetic_order": "ferromagnetic", "kind_of_order_is_decided_in_this_method": false}, "notes_on_the_results": {"notes": ["The plasma frequency is 2.01 eV in the ab plane and 1.73 along c, with a root mean square of 1.92.", "The resistivity times λ is 20.9 × 10⁻¹⁶ Ω m² in the ab plane and 27.5 along c, with a harmonic mean of 22.7.", "The mean plasma frequency is 1.05 eV for the majority spin and 1.61 eV for the minority spin, which add in squares. In these sums the two spins have 0.21 and 0.67 states per eV and atom, with root-mean-square velocities of 1.75 and 1.50 × 10⁵ m/s. With one relaxation time, the current's spin polarisation is 41%, in favour of the minority spin.", "The remaining notes are on the crystal's structure and ground state.", "Another structure of this formula, one built by analogy with a form of Ti₆Sn₂N, in space group P-3m1, lies 36 meV per atom below the crystal.", "The magnetic order is undecided, since the lowest states are too close to rank with confidence. DFT often gives a metal weak moments that the real one lacks, so this one's may not be real."]}, "run_times": {"this_property": ["r²SCAN single point with band energies, 7 runs (9 atoms, 9×9×9 k-mesh, spin-polarised): from 14 s (bands at 150 k-points) to 32 s (bands at 936 k-points) on 16 vCPUs (AMD EPYC), summing to 2.7 min.", "BoltzTraP2, band interpolation and Boltzmann transport, 4 runs (9 atoms): from 6 s (12 bands, 59 irreducible k-points) to 12 s (13 bands, 936 irreducible k-points) on 4 vCPUs (AMD EPYC), summing to 32 s.", "Together these used 45 vCPU-minutes."]}}